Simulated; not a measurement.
{"material": "amorphous Hf₇₅Nb₂₅ oxide", "nominal_atomic_percent": {"Hf": 24.0, "Nb": 8.0, "O": 68.0}, "how_its_cells_were_made": "The learned potential PET-MAD-S 1.6 cooled 6 melts of about 100 atoms (starting temperature 4300 to 4500 K) at 94 to 99 K/ps, with its pressure corrected to DFT's, to 45% of their starting temperature, and then to 300 K in a few ps. VASP, in r²SCAN+rVV10 without spin, then relaxed each glass's atoms and volume at 0 K. Springs kept the hot anions from pairing. So fast a quench leaves more disorder than a real glass has, and the composition may really crystallise or unmix.", "cell": "Number 5 of 6. One cell's values scatter about the glass's.", "atoms_in_the_cell": {"Hf": 24, "Nb": 8, "O": 68}, "structure": {"method": "A learned potential's quench, last relaxed in r²SCAN+rVV10 by our DFT code.", "cubic_cell_side_angstrom": 10.782, "positions_angstrom": {"Hf": [[4.41, 0.47, 4.93], [7.34, 2.93, 5.48], [6.47, 9.21, 10.14], [8.0, 1.71, 8.46], [0.39, 6.39, 10.12], [7.13, 3.54, 0.73], [5.54, 4.13, 8.52], [4.85, 0.9, 8.12], [10.31, 0.45, 6.59], [3.98, 9.89, 1.86], [1.65, 0.24, 9.83], [3.97, 7.31, 9.36], [2.94, 5.6, 6.77], [5.05, 6.14, 1.67], [9.78, 9.27, 9.27], [9.49, 10.78, 1.25], [1.48, 8.15, 1.54], [3.27, 3.72, 10.65], [6.74, 8.94, 6.8], [1.99, 2.52, 5.88], [6.87, 1.18, 2.83], [10.04, 3.07, 2.81], [2.41, 9.4, 6.94], [8.95, 6.05, 1.79]], "Nb": [[8.62, 8.92, 4.04], [0.49, 3.38, 8.81], [8.46, 6.29, 8.61], [0.84, 0.25, 3.72], [3.14, 3.66, 2.97], [0.79, 5.67, 4.01], [5.46, 6.02, 4.95], [10.25, 7.38, 6.26]], "O": [[6.02, 1.8, 4.62], [9.78, 5.02, 3.55], [2.57, 10.42, 3.32], [7.91, 8.22, 8.61], [5.27, 4.45, 10.76], [10.51, 0.18, 10.34], [8.36, 2.44, 3.75], [8.36, 9.56, 0.01], [0.22, 6.43, 1.38], [6.96, 9.14, 4.72], [3.67, 6.54, 5.2], [7.02, 5.41, 1.59], [10.17, 5.0, 8.79], [8.97, 10.69, 8.02], [5.32, 8.73, 8.5], [0.18, 8.46, 10.7], [8.23, 10.38, 2.82], [0.14, 9.57, 2.46], [1.54, 0.31, 5.68], [5.46, 7.44, 0.04], [2.34, 10.05, 0.64], [4.36, 2.57, 9.19], [5.33, 10.27, 0.5], [6.74, 5.74, 8.68], [8.24, 1.57, 1.17], [5.81, 10.76, 6.54], [8.34, 7.78, 2.56], [6.59, 0.34, 9.1], [3.23, 10.52, 8.58], [3.8, 9.51, 5.63], [3.83, 5.41, 8.86], [3.7, 1.62, 6.58], [9.75, 2.43, 9.24], [8.86, 6.03, 6.82], [2.31, 7.27, 10.45], [9.01, 6.44, 10.52], [3.16, 2.52, 1.45], [0.12, 1.3, 2.18], [1.67, 7.07, 3.35], [4.73, 4.66, 6.64], [3.27, 5.11, 1.41], [0.7, 10.14, 8.18], [3.61, 7.99, 1.89], [1.45, 4.62, 10.13], [6.97, 4.77, 5.09], [10.0, 10.43, 4.69], [1.77, 2.21, 9.85], [5.91, 2.5, 1.81], [2.26, 4.36, 4.86], [10.02, 7.34, 4.39], [0.59, 1.98, 7.33], [0.37, 2.12, 4.53], [5.74, 6.96, 3.37], [0.79, 8.66, 6.1], [9.15, 4.01, 1.26], [4.68, 4.62, 3.42], [6.39, 2.55, 7.35], [1.89, 3.95, 7.43], [8.82, 8.74, 6.21], [5.28, 10.69, 3.17], [0.83, 5.97, 5.96], [8.82, 1.96, 6.55], [2.82, 7.52, 7.67], [1.17, 4.1, 2.74], [6.13, 7.2, 6.28], [7.26, 3.26, 9.55], [10.41, 7.49, 8.38], [3.2, 2.07, 4.11]]}}, "density": {"method": "The volume that VASP's r²SCAN+rVV10 gave after the learned potential's quench.", "known_error": "It was 4% from the measured density (root mean square) in 45 oxide glasses and dense films.", "g_per_cm3": 8.1}, "thermal_conductivity": {"method": "Calculated by the harmonic theory of Allen and Feldman, in r²SCAN+rVV10 without spin, by our plane-wave PAW DFT code. That relaxed the cell's atoms again at its volume, to 0.003 eV/Å, and found its force constants by perturbation theory, at 500 eV and Γ. They were interpolated to 4×4×4 wavevectors, with the long-ranged forces of the Born charges. A mode's diffusivity sums its couplings to the others by the heat flux, and we gave that sum's delta function a Gaussian's standard deviation of 1.1 meV, which is four spacings of the lower half of the modes. The modes have Bose–Einstein statistics, and the structure is frozen at every temperature. Anharmonicity, the long free paths of sound waves, any electrons' heat and a film's interfaces are left out.", "known_error": "It usually reads low, and it failed its check on films. For about 55 bulk oxide glasses at room temperature, it gave a median 0.8 of the measured value, and 0.65 to 1.1 for eight in ten. About a quarter of those were measured as diffusivities, which we multiplied by our own heat capacities. For 19 oxide and nitride films the median was 0.8 too, but that range was 0.5 to 1.6, and it predicted the changes between one laboratory's films no better than assuming none. In–Zn and In–Ga–Zn oxides read 0.45 to 0.75, and no oxide of Hf or Zr could be checked. Other temperatures are nearly unchecked, and the cold values can be much lower still, as Si₃N₄'s was at 100 K.", "at_300_k_w_per_m_k": 0.785, "along_x_y_and_z_at_300_k_w_per_m_k": [0.795, 0.755, 0.806], "by_temperature_w_per_m_k": {"100 K": 0.393, "150 K": 0.535, "200 K": 0.644, "250 K": 0.726, "300 K": 0.785, "400 K": 0.862, "500 K": 0.906, "600 K": 0.932}}, "dielectric_response": {"method": "Perturbation theory in r²SCAN+rVV10 by our DFT code, on a shifted 2×2×2 mesh, with the ions' part from the harmonic modes at Γ. One soft mode can dominate that part in a cell.", "known_error": "These weren't themselves checked against measurements. In 356 oxide cells both constants were a median 2% above those of a method in VASP, whose static constant erred by about 25% against measured oxides. That one was 1.6 to 1.8 times too high for five of nine films with much La or Zr, and only 0.4 to 0.6 of the four highest measured constants, those of Nb₂O₅, SrTa₂O₆, LaLuO₃ and a bismuth borate.", "electronic_dielectric_constant": 4.51, "static_dielectric_constant": 20.1, "mean_born_charges_e": {"Hf": 5.1, "Nb": 5.77, "O": -2.48}}, "run_times": ["r²SCAN+rVV10 relaxation, perturbation theory with a field and Allen–Feldman sums in our DFT code (100 atoms): 977 s on 16 vCPUs (AMD EPYC)."]}